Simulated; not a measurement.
{"formula": "PdAuBi2", "space_group": "P-3m1", "property": "electron–phonon coupling and superconductivity", "method": {"name": "Harmonic phonons and their coupling to the electrons by linear response in r²SCAN, without spin–orbit coupling, and then the isotropic Eliashberg equations, with an assumed μ* of 0.13, the conventional value (arXiv:cond-mat/9604124), which we take at the phonons' root mean square energy", "program": "dft", "known_error": "In our tests on 39 superconductors it gave 0.3 to 5.5 times the measured transition temperature, and typically 1.3 times, on 20 its λ was typically 1.5 times the value inferred from experiment, and a few metals that hardly superconduct, or don't, got transitions of up to 12 K."}, "notes": ["The mesh of phonons stands for a supercell 11 Å wide. The electrons' smearing of 0.4 eV, with which the phonons were calculated, can hide a weak charge-density wave. For the sums over the Fermi surface, the phonons and their coupling were interpolated onto a much denser mesh.", "Spin–orbit coupling is left out, which may matter with Au and Bi.", "Our own script gets the gap at 0 K, which is Δ and not 2Δ, from the isotropic transition by Mitrović's fit, the coherence length from that gap, and the penetration depth from λ and the plasma energy, as means over directions for a crystal without defects."], "caution": "Some of these results are doubtful; see the notes after them.", "values": {"electron_phonon_coupling_lambda": 0.55, "lambda_by_the_element_that_moves": {"Pd": 0.08, "Au": 0.15, "Bi": 0.31}, "three_lowest_branches_share_of_lambda_percent": 45, "most_strongly_coupled_share_of_the_zone_that_gives_half_of_lambda_percent": 43, "superconducting_temperature_K": 0.8, "superconducting_temperature_at_other_mu_star_K": {"0.10": 1.3, "0.16": 0.46}, "superconducting_temperature_anisotropic_K": 0.82, "superconducting_temperature_by_mcmillans_formula_K": 0.91, "superconducting_temperature_by_allen_and_dynes_formula_K": 0.93, "superconducting_gap_meV": 0.12, "london_penetration_depth_nm": 39, "coherence_length_nm": 1100, "sommerfeld_coefficient_with_phonon_enhancement_mJ_per_K2_per_mol_of_formula_units": 5.7, "states_of_both_spins_at_fermi_level_per_eV_per_atom": 0.39, "plasma_energy_eV": 6.3, "root_mean_square_fermi_speed_1e6_m_per_s": 0.97, "coupling_weighted_logarithmic_mean_phonon_energy_meV": 7.0, "coupling_weighted_root_mean_square_phonon_energy_meV": 8.5, "lambda_times_mean_square_phonon_energy_meV2": 40, "phonon_energy_below_which_half_of_lambda_lies_meV": 7.2, "highest_phonon_energy_meV": 21}, "structure": {"cell": {"a": 4.452, "c": 5.634}, "sites": [["Pd", "1a", 0, 0, 0], ["Au", "1b", 0, 0, 0.5], ["Bi", "2d", "1/3", "2/3", 0.225]], "relaxed_in": "r²SCAN", "starting_structure": "a calculated one from the Open Quantum Materials Database"}, "ground_state": {"method": "r²SCAN", "program": "dft", "energy_above_hull_meV_per_atom": 0, "magnetic_order": "none"}, "notes_on_the_results": {"notes": ["The anisotropic transition temperature is from equations that let the gap vary over the Fermi surface, and follow the density of states away from the Fermi level. At a quarter of that temperature, the middle 90% of the states at the Fermi level have gaps of 0.104 to 0.149 meV, a spread of 37% of their mean. With a transition under 1 K, that spread is unsure, and isn't among the values.", "With an eighth of the points on the mesh for the Fermi surface, λ comes out 2% lower, and the transition within 0.1 K. The full mesh's density of states is within 3% of the converged one. The phonons' own mesh wasn't refined. At q = (0.5, 0, 0) and q = (0.5, 0, 0.5) in the reciprocal axes of the cell that is given, where a distortion would double the primitive cell, the phonons are merely interpolated, so an instability there could be missed."]}, "run_times": {"this_property": ["r²SCAN single point (4 atoms, 100 k-points): 5 s on 4 vCPUs (Intel Xeon).", "r²SCAN relaxation (4 atoms, 525 k-points, 3 steps): 10 s on 4 vCPUs (Intel Xeon).", "r²SCAN relaxation (4 atoms, 2,304 k-points, 3 steps): 9 s on 16 vCPUs (Intel Xeon).", "r²SCAN DFPT electron–phonon coupling with its ground state, Boltzmann resistivity and Eliashberg equations (4 atoms, 486 k-points, 18-point q-mesh, 9,216-point fine k- and q-mesh): 13 min on 60 vCPUs (Intel Xeon).", "Together these used 13 vCPU-hours."]}}